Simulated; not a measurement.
{"series": "Crystals of M(C5Me5)(BH4)2Cl (C5Me5 is Cc1c(C)c(C)[c-](C)c1C; BH4 is [BH4-])", "what_changes": "the metal M, or the crystal's form", "about": "These values are gathered from the members' own records, and the series may have further members that aren't given here. A pair of members is compared in the methods that have both. The methods disagree on it if two put it in opposite orders, each by more than any stated margin, and it's otherwise too close to tell if one is within that margin. Signs are counted likewise. A percentage is null where the mean size is within the margin. Agreement between methods doesn't show that they're right.", "quantities": [{"quantity": "the static energy of sublimation, in kJ/mol", "methods_and_checks": ["Plane-wave PAW DFT in VASP 6.6.1, at 520 eV, without spin–orbit coupling. rev-vdW-DF2 relaxed the crystal, with its cell and in its starting symmetry unless a mode at Γ proved clearly unstable, and the free molecule. r²SCAN-D4, r²SCAN+rVV10 and, in all but the dearest crystals, PBE0-D4 are single points on those structures. The compound is taken to stay this crystal and to evaporate whole: melting, other crystal forms, the loss of a ligand and decomposition weren't calculated, so a value doesn't show that it can be sublimed. In a check against measurements, rev-vdW-DF2 met our marks for enthalpies and temperatures, but missed our mark for changes between like compounds. They're mostly halides, carbonyls, cyclopentadienyls and β-diketonates, with no amide or alkoxide. Some vibrations, single points and gases' shapes were redone after its first scores. On 69 measured crystals the enthalpy's mean error was 13% in rev-vdW-DF2, 13% in r²SCAN-D4, 19% in r²SCAN+rVV10 and 11% in PBE0-D4, with biases of +8%, +3%, +17% and +3%. Part of that is the measurements', as two of one compound differ by 13% on average, in the 39 that have several. In rev-vdW-DF2 the change between 92 like pairs was off by 14 kJ/mol (81% of its mean size), with the right sign in 40 of the 53 changes of 10 kJ/mol or more. On 29, the kelvins at which a measured pressure is reached were off by 8%, 12%, 8% and 12%, in that order of methods, and the pressures by a mean 1.0, 1.6, 1.0 and 1.7 powers of ten. For the 16 metal-organics, hypothetical packings included, log10 of the calculated pressure over the measured one averaged +1.2, +1.9, +0.1 and +2.4, and 9 M(acac)3's entropies of sublimation were 12 to 20% too high, which r²SCAN+rVV10's high enthalpies offset. Hypothetical packings were off by 24% in 25 enthalpies and 15% in 6 temperatures, in rev-vdW-DF2. The worst temperature, ZrBr4's, was off by -44%."], "members": [{"member": "Zr(C5Me5)(BH4)2Cl in P2_1/c, COD 4065894", "rev-vdW-DF2": 111.3, "r²SCAN-D4": 92.4, "r²SCAN+rVV10": 109.0, "PBE0-D4": 92.1}, {"member": "Hf(C5Me5)(BH4)2Cl in P2_1/c, hypothetical, packed as its analogue in COD 4065894", "rev-vdW-DF2": 110.2, "r²SCAN-D4": 91.0, "r²SCAN+rVV10": 107.7, "PBE0-D4": 91.3}], "agreement": {"margin": 2.0, "all methods": {"on_each_member's_sign": {"agree": 2, "disagree": 0}, "on_each_pair's_order": {"agree": 0, "disagree": 0, "too_close_to_tell": 1}}, "r²SCAN-D4 against rev-vdW-DF2": {"on_each_member's_sign": {"agree": 2, "disagree": 0}, "on_each_pair's_order": {"agree": 0, "disagree": 0, "too_close_to_tell": 1}, "mean_difference": -19.0, "mean_absolute_difference_as_percent_of_the_mean_size": 17.2, "mean_absolute_difference_in_changes_between_members_as_percent_of_their_mean_size": null}, "r²SCAN+rVV10 against rev-vdW-DF2": {"on_each_member's_sign": {"agree": 2, "disagree": 0}, "on_each_pair's_order": {"agree": 0, "disagree": 0, "too_close_to_tell": 1}, "mean_difference": -2.4, "mean_absolute_difference_as_percent_of_the_mean_size": 2.2, "mean_absolute_difference_in_changes_between_members_as_percent_of_their_mean_size": null}, "PBE0-D4 against rev-vdW-DF2": {"on_each_member's_sign": {"agree": 2, "disagree": 0}, "on_each_pair's_order": {"agree": 0, "disagree": 0, "too_close_to_tell": 1}, "mean_difference": -19.1, "mean_absolute_difference_as_percent_of_the_mean_size": 17.2, "mean_absolute_difference_in_changes_between_members_as_percent_of_their_mean_size": null}}}]}